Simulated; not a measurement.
{"formula": "RbScVCl6", "space_group": "P-31c", "property": "relaxed structure and formation energy", "method": {"name": "r²SCAN+U+rVV10 (U = 1 eV on V)", "program": "dft", "known_error": "On oxides and halides with a U in our tests, it missed measured formation enthalpies by 0.03 eV per atom and volumes by 2% on average. Its competing phases and elements may have used any of our builds. Put on one zero, their energies agreed within 0.13 meV per atom in nine of ten, but about one magnetic run in fifty ended in another state."}, "notes": ["A learned potential took the relaxation's first steps, and DFT finished it. No distortion of lower symmetry was looked for, except any that an order of spins or orbitals brings, so the crystal may be unstable against one.", "The hull is built from a list of measured and predicted phases of these elements, in the same method. Most of those were relaxed by a learned potential and then loosely by DFT, which in a few left the potential's cell as it was.", "The energies of the metals with a U, and of O₂, F₂ and Cl₂, each have a shift that is fitted to measured formation enthalpies.", "The formation energy is relative to bcc Rb, hcp Sc (ferromagnetic in r²SCAN+rVV10, unlike the real metal; the moments lower that metal by about 40 meV per Sc atom), V's fitted energy and Cl₂'s fitted energy.", "Our list of phases has no other structure of this formula, so none was compared.", "In our tests on five chlorides and bromides, the gap in r²SCAN with a U was up to 1.5 eV too narrow.", "r²SCAN+U+rVV10 can choose the wrong magnetic order, or give one to a crystal that really has none."], "caution": "Some of these results are doubtful; see the notes after them.", "values": {"formation_energy_eV_per_atom": -2.134, "energy_above_hull_meV_per_atom": 23, "band_gap_eV": 2.25, "gap_is_direct": false, "least_direct_gap_eV": 2.27, "density_g_per_cm3": 2.51, "volume_Å3_per_atom": 28.95, "magnetic_order": "ferromagnetic", "kind_of_order_is_decided_in_this_method": false, "net_moment_μB_per_formula_unit": 3.0, "dimensions_of_bonding": 3, "is_polar": false, "nearest_neighbours_Å": {"Sc–Cl": 2.49, "V–Cl": 2.49, "Rb–Cl": 3.23}, "neighbours": {"Rb": "6 Cl at 3.23 Å [RbCl₆ octahedron, angles 77 to 103°]", "Sc": "6 Cl at 2.49 Å [ScCl₆ octahedron, angles 84 to 95°]", "V": "6 Cl at 2.49 Å [VCl₆ octahedron, angles 84 to 95°]", "Cl": "1 Sc at 2.49 Å, 1 V at 2.49 Å (Sc–Cl–V 96°) and 1 Rb at 3.23 Å"}, "shortest_distances_of_other_pairs_Å": {"Sc–V": 3.7}, "lowest_mixture_of_other_formulas": [{"formula": "Rb3Sc2Cl9", "space_group": "R-3c", "share_of_atoms": 0.518, "formation_energy_eV_per_atom": -2.423, "structure_is_by_analogy": true}, {"formula": "VCl2", "space_group": "P-3m1", "share_of_atoms": 0.333, "formation_energy_eV_per_atom": -1.623, "structure_is_from": "the Materials Project"}, {"formula": "ScCl3", "space_group": "R-3", "share_of_atoms": 0.148, "formation_energy_eV_per_atom": -2.426, "structure_is_from": "the Materials Project"}], "energy_above_that_mixture_meV_per_atom": 23}, "structure": {"cell": {"a": 6.41, "c": 14.643}, "sites": [["Rb", "2b", 0, 0, 0], ["Sc", "2c", "1/3", "2/3", 0.25], ["V", "2d", "2/3", "1/3", 0.25], ["Cl", "12i", -0.0002, 0.364, 0.6527]], "relaxed_in": "r²SCAN+U+rVV10 (U = 1 eV on V)", "before_relaxation": {"source": "a calculated one from the Alexandria database", "space_group": "P-31c", "cell": {"a": 6.455, "c": 15.03}, "sites": [["Rb", "2b", 0, 0, 0], ["Sc", "2c", "1/3", "2/3", 0.25], ["V", "2d", "2/3", "1/3", 0.25], ["Cl", "12i", 0.0031, 0.3686, 0.6549]]}}, "notes_on_the_results": {"notes": ["The lowest orders that were compared lie within 1 meV per magnetic atom of each other, so in this method the crystal would order only below about 10 K, if at all, unless other pairs of spins couple more strongly.", "Through its 6 Cl, Sc shares edges with 3 V. Through its 6 Cl, V shares edges with 3 Sc. That count leaves out Rb.", "The magnetic order is undecided, since the lowest states are too close to rank with confidence.", "Occupations of the d shells' natural orbitals, out of 1 for each spin, with U = 1 eV on V: V, majority 0.99 × 2, 0.98, 0.16 × 2 and minority 0.13 × 2, 0.03 × 3.", "The band gap runs from the top of the valence bands at M in the majority spin to the bottom of the conduction bands at M in the other. The least direct gap within one spin lies at Γ."]}, "run_times": {"relaxation_and_ground_state": ["The learned potential PET-OMat, first guess at the structure, which DFT may not use (18 atoms): 8 s on 4 vCPUs (AMD EPYC).", "r²SCAN+U+rVV10 single point, 5 runs (18 atoms, spin-polarised): from 18 s (18 k-points, light settings) to 43 s (32 k-points) on 4 vCPUs (Intel Xeon), summing to 2.7 min.", "r²SCAN+U+rVV10 single point, 6 runs (spin-polarised): from 13 s (36 atoms, 9 k-points, light settings) to 33 s (18 atoms, 108 k-points) on 16 vCPUs (Intel Xeon), summing to 2.4 min.", "r²SCAN+U+rVV10 relaxation (18 atoms, 32 k-points, spin-polarised, 6 steps): 20 s on 16 vCPUs (Intel Xeon).", "r²SCAN+U+rVV10 single point (18 atoms, 12 k-points, light settings): 51 s on 4 vCPUs (Intel Xeon).", "r²SCAN+U+rVV10 single point with band energies, 2 runs (18 atoms, 108 k-points, spin-polarised): 33 s (bands at 38 k-points) and 36 s (bands at 33 k-points) on 16 vCPUs (Intel Xeon).", "Together these used 77 vCPU-minutes."]}}